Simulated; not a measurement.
{"formula": "K3Nb3O6(BO3)2", "space_group": "P31m", "property": "spontaneous polarisation and its reversal", "method": {"name": "r²SCAN, by the Berry phase along a path from a relaxed non-polar structure, at 0 K", "program": "The DFT code, with our own scripts for that structure, the path, the branch and the barrier", "known_error": "In our tests on 22 ferroelectric phases, the polarisation at 0 K was typically 28% from the one measured at finite temperature and usually too high, by half or more in all five with barriers under 5 meV per atom. At worst it was 6.6 times the measured one in SrBi₂Ta₂O₉ and 3.5 times in Sn₂P₂S₆, or 1.9 and 2.3 times other published values, which we took up only after seeing those misses. No measurement tests the barrier or the field."}, "notes": ["The polarisation is the change from the reference, a non-polar structure halfway to the reversed crystal, on the one branch that the Berry phase follows over 6 points of a path from there to the crystal, which are interpolated and not relaxed. It is the charge that this route carries, and one that moves other atoms, or turns whole molecules, can give another size or the opposite sign.", "The reference was relaxed with its symmetry held, and is given with its own axes, origin and order of sites.", "The shifts of the crystal's sites run from the reference to the crystal, and are measured from the mean of the O atoms.", "The reference is the top of the path. Another route could be easier.", "The ideal field comes from the path's steepest slope of the energy against the polarisation, with the whole crystal turning over at once. Real crystals switch at far lower fields, by moving the walls between domains, if they don't break down first.", "Of four far references that were found, DFT was given only the two that a learned potential, PET-OMat, chose after relaxing each itself. No value here is the potential's.", "References were sought only in the crystal's primitive cell. An antipolar order that needs a larger cell wasn't tried, and could lie far lower, even below the crystal.", "The remaining notes are on the crystal's structure and ground state.", "The gap in r²SCAN is typically 20 to 30% too narrow, by our tests."], "caution": "Some of these results are doubtful; see the notes after them.", "values": {"spontaneous_polarisation_μC_per_cm2": 23.8, "switching_barrier_upper_bound_meV_per_atom": 1.8, "polar_well_depth_upper_bound_meV_per_atom": 1.8, "ideal_switching_field_upper_bound_MV_per_cm": 1.4, "its_components_along_the_axes_μC_per_cm2": {"c": -23.8}, "quanta_between_branches_μC_per_cm2": {"c": 23.9}, "shifts_along_the_polarisation_Å": {"K": 0.06, "Nb": 0.14, "B": -0.01, "O1": 0.01, "O2": 0.0, "O3": -0.01}, "reference_band_gap_eV": 2.55, "reference_energy_above_the_crystal_meV_per_atom": 1.8, "reference_structure": {"space_group": "P-62m", "cell": {"a": 8.826, "c": 3.9}, "sites": [["K", "3f", 0.4049, 0, 0], ["Nb", "3g", 0.7539, 0, 0.5], ["B", "2d", "1/3", "2/3", 0.5], ["O", "3f", 0.736, 0, 0], ["O", "3g", 0.1786, 0, 0.5], ["O", "6k", 0.1891, 0.6861, 0.5]]}}, "structure": {"cell": {"a": 8.802, "c": 3.954}, "sites": [["K", "3c", 0.4039, 0, 0], ["Nb", "3c", 0.7538, 0, 0.4809], ["B", "2b", "1/3", "2/3", 0.5172], ["O", "3c", 0.1796, 0, 0.5126], ["O", "3c", 0.7379, 0, 0.0157], ["O", "6d", 0.1879, 0.6847, 0.5177]], "relaxed_in": "r²SCAN", "starting_structure": "a calculated one from the Materials Project"}, "ground_state": {"method": "r²SCAN", "program": "dft", "energy_above_hull_meV_per_atom": 0, "magnetic_order": "none"}, "notes_on_the_results": {"notes": ["The path has a gap at every point that was calculated.", "The search went on to far references, which take a large shear, or a shift of over 1.2 Å for some atom or 0.56 Å as a root mean square. Their paths' values are printed only for comparison, since a real crystal may well not switch by so long a route.", "A far one, in space group P-1, lies 133 meV per atom above the crystal. Its unrelaxed path's barrier is 811 meV per atom, and it carries 23.8 μC/cm².", "A far one, in space group P-6m2, lies 356 meV per atom above the crystal. It gives no polarisation, since it has no gap, or one under 0.15 eV, in r²SCAN (whose gaps are usually too narrow)."]}, "run_times": {"this_property": ["r²SCAN relaxation, 2 runs (20 atoms, 54 k-points): 27 s (7 steps) and 33 s (8 steps) on 4 vCPUs (AMD EPYC).", "r²SCAN relaxation, 3 runs (20 atoms): from 13 s (36 k-points, 5 steps) to 32 s (48 k-points, 19 steps) on 16 vCPUs (AMD EPYC), summing to 60 s.", "r²SCAN single point (20 atoms, 250 k-points): 28 s on 4 vCPUs (AMD EPYC).", "r²SCAN single point, 2 runs (20 atoms): 13 s (160 k-points) and 14 s (351 k-points) on 16 vCPUs (AMD EPYC).", "r²SCAN single point with band energies, 3 runs (20 atoms): from 10 s (36 k-points, bands at 65 k-points) to 11 s (36 k-points, bands at 147 k-points) on 16 vCPUs (AMD EPYC), summing to 32 s.", "r²SCAN single point with band energies (20 atoms, 54 k-points, bands at 12 k-points): 16 s on 4 vCPUs (AMD EPYC).", "r²SCAN single point with Berry-phase polarisation, 6 runs (20 atoms, 63 k-points): 13 to 16 s each on 4 vCPUs (AMD EPYC), summing to 85 s.", "r²SCAN single point with Berry-phase polarisation, 10 runs (20 atoms, 63 k-points): 8 to 15 s each on 16 vCPUs (AMD EPYC), summing to 1.9 min.", "The learned potential PET-OMat, screening of polarisation-switching paths (20 atoms, 4 paths): 42 s on 4 vCPUs (AMD EPYC).", "Together these used 78 vCPU-minutes."]}}